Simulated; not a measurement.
{"formula": "Y2TaPt3Si4", "space_group": "P-4m2", "property": "plasma frequency and Fermi velocity", "method": {"name": "r²SCAN", "program": "The DFT code and BoltzTraP2 26.3.1", "known_error": "In our tests on 28 metals, its plasma frequencies missed the measured ones by 13% in the median and were mostly too high, most of all in the magnets Fe and FeSn, at 1.7 and 2.6 times the measured."}, "notes": ["BoltzTraP2 interpolated the bands from 126 irreducible k-points. The sums over the Fermi surface are at 300 K, without spin–orbit coupling. The plasma frequency is Drude's, unscreened. All electrons are taken to have one mean free path λ, which isn't calculated. Correlations that make electrons heavier are left out."], "values": {"plasma_frequency_eV": 3.28, "rms_fermi_velocity_1e5_m_per_s": 4.14, "resistivity_times_mean_free_path_1e-16_ohm_m2": 24.6, "lowest_plasma_frequency_eV": 1.6, "highest_plasma_frequency_eV": 3.85, "resistivity_times_mean_free_path_along_best_axis_1e-16_ohm_m2": 18.9, "resistivity_times_mean_free_path_along_worst_axis_1e-16_ohm_m2": 62.4}, "structure": {"cell": {"a": 4.141, "c": 10.293}, "sites": [["Y", "2g", 0, 0.5, 0.2611], ["Ta", "1a", 0, 0, 0], ["Pt", "1b", 0.5, 0.5, 0], ["Pt", "2g", 0, 0.5, 0.6205], ["Si", "1c", 0.5, 0.5, 0.5], ["Si", "1d", 0, 0, 0.5], ["Si", "2g", 0, 0.5, 0.8539]], "relaxed_in": "r²SCAN", "starting_structure": "a calculated one from the Alexandria database"}, "ground_state": {"method": "r²SCAN", "program": "dft", "energy_above_hull_meV_per_atom": 73, "magnetic_order": "none"}, "notes_on_the_results": {"notes": ["The plasma frequency is 3.85 eV in the ab plane and 1.60 along c, with a root mean square of 3.28. On their own k-mesh, these sums have 0.42 states per eV and atom at the Fermi level.", "The resistivity times λ is 18.9 × 10⁻¹⁶ Ω m² in the ab plane and 62.4 along c, with a harmonic mean of 24.6."]}, "run_times": {"this_property": ["r²SCAN single point with band energies (10 atoms, 256 k-points, bands at 50 k-points): 20 s on 4 vCPUs (AMD EPYC).", "r²SCAN single point with band energies, 2 runs (10 atoms, 256 k-points): 13 s (bands at 126 k-points) and 21 s (bands at 320 k-points) on 16 vCPUs.", "BoltzTraP2, band interpolation and Boltzmann transport, 2 runs (10 atoms, 6 bands): 3 s (50 irreducible k-points) and 3 s (126 irreducible k-points) on 4 vCPUs (AMD EPYC).", "Together these used 11 vCPU-minutes."]}}